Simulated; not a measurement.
{"formula": "ScMnPd2", "space_group": "Fm-3m", "property": "Bader charges", "method": {"name": "r²SCAN, with Bader's analysis of the density", "program": "our DFT code", "known_error": "In our tests on over 100 crystals, our DFT code's and VASP's mean charges of an element differed by 0.01 e in the median, and by about 0.3 e at most, in perchlorates, where our DFT code's match a calculation with all the electrons."}, "notes": ["A Bader charge is not an oxidation state: in a salt it's usually smaller, and in an alloy it also counts how the atoms share the space.", "Our own script averages the atoms' charges, and gives any maximum of the density on a bond between two like atoms of a non-metal or metalloid to those atoms.", "Electrons between the atoms, as in an electride, count as an atom's unless the density has a maximum there.", "The remaining notes are on the crystal's structure and ground state.", "r²SCAN can give a metal moments that are too large, or that the real one lacks, and can choose the wrong order."], "structure": {"cell": {"a": 6.404}, "sites": [["Sc", "4a", 0, 0, 0], ["Mn", "4b", 0.5, 0.5, 0.5], ["Pd", "8c", 0.25, 0.25, 0.25]], "relaxed_in": "r²SCAN", "starting_structure": "a calculated one from the Alexandria database"}, "values": {"mean_charges_e": {"Sc": 1.65, "Mn": 0.7, "Pd": -1.17}, "mean_basin_volumes_Å3": {"Sc": 10.2, "Mn": 12.8, "Pd": 21.3}}, "ground_state": {"method": "r²SCAN", "program": "our DFT code", "energy_above_hull_meV_per_atom": 14, "magnetic_order": "ferromagnetic"}, "run_times": {"this_property": ["Our DFT code, r²SCAN single point with Bader charges (4 atoms, 3,456 k-points, spin-polarised): 29 s on 4 vCPUs (AMD EPYC)."]}}